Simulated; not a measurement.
{"formula": "Tm2Ru2O7", "space_group": "Fd-3m", "property": "dielectric response", "method": {"name": "PBEsol+U (U = 3.5 eV on Ru) perturbation theory, at 0 K, in its magnetic order and averaged over that order's domains", "program": "our DFT code", "known_error": "In our tests of PBEsol on magnetic insulators, nearly all with a U, the electronic permittivity was typically 17% above the measured one (17 crystals, whose mean errors ran from 5 to 40%), and the static one typically 15% off, mostly too high, and at worst by about 43% (19, many measured at room temperature), but no tested crystal had a moment on a 4d or 5d metal."}, "notes": ["The indices and the reflectance, at normal incidence, hold well below the gap and above the vibrations, and the polarisability is by Clausius and Mossotti's relation.", "Tensors have x along a and y in the plane of a and b, and a Born tensor is that of the atom at its site's listed position, with a row for each direction of the field. An element's sites are numbered in the structure's order.", "The listed frequencies are harmonic, at Γ and transverse, with each degenerate set given once. Stability away from Γ wasn't calculated.", "The remaining notes are on the crystal's structure and ground state.", "Tm is calculated as trivalent, with its 4f electrons held in the core, so their moment and levels are left out. Its PAW file is pslibrary's, regenerated with an added f projector that was set by agreement with VASP.", "Tm's empty 4f level may really lie below the conduction band, and narrow the gap.", "r²SCAN can choose the wrong magnetic order, or give one to a crystal that really has none."], "caution": "Some of these results are doubtful; see the notes after them.", "values": {"static_permittivity": 20.1, "electronic_permittivity": 7.14, "ionic_permittivity": 12.9, "refractive_index": 2.67, "principal_refractive_indices": [2.672, 2.672, 2.672], "birefringence": 0.0, "reflectance_below_the_gap": 0.207, "electronic_polarisability_Å3_per_formula_unit": 20.2, "static_permittivity_tensor": [[20.1, 0, 0], [0, 20.1, 0], [0, 0, 20.1]], "electronic_permittivity_tensor": [[7.14, 0, 0], [0, 7.14, 0], [0, 0, 7.14]], "born_charges_e": [{"site": "Tm", "mean": 3.92, "tensor": [[3.92, 0.01, 0.01], [0.01, 3.92, 0.01], [0.01, 0.01, 3.92]]}, {"site": "Ru", "mean": 4.75, "tensor": [[4.75, -0.72, -0.72], [-0.72, 4.75, -0.72], [-0.72, -0.72, 4.75]]}, {"site": "O1", "mean": -2.64}, {"site": "O2", "mean": -2.45, "tensor": [[-1.8, 0, 0], [0, -2.78, -1.2], [0, -1.2, -2.78]]}], "infrared_active_frequencies_cm-1": [114, 137, 250, 306, 401, 499, 591], "permittivity_that_each_adds": [6.34, 0.07, 0.45, 0.62, 2.82, 0.71, 1.94], "other_optical_frequencies_cm-1": [65, 93, 193, 227, 233, 256, 308, 336, 344, 387, 418, 447, 500, 510, 564, 594, 654, 731], "highest_polar_longitudinal_frequency_cm-1": 703}, "structure": {"origin_choice": 2, "cell": {"a": 10.048}, "sites": [["Tm", "16c", 0, 0, 0], ["Ru", "16d", 0.5, 0.5, 0.5], ["O", "8a", 0.125, 0.125, 0.125], ["O", "48f", 0.4109, 0.125, 0.125]], "relaxed_in": "r²SCAN", "starting_structure": "a calculated one from the Materials Project"}, "ground_state": {"method": "r²SCAN", "program": "our DFT code", "energy_above_hull_meV_per_atom": 0, "magnetic_order_without_4f_moments": "antiferromagnetic", "kind_of_order_is_decided_in_this_method": false}, "notes_on_the_results": {"notes": ["In r²SCAN the gap is under 0.3 eV, so the crystal was relaxed again in PBEsol+U, with a U of 3.5 eV on Ru. These results are for that crystal, and the structure that is given is the one from which it began. The new cell is 0.9% smaller, and its gap on the k-mesh is 1.27 eV.", "The least direct gap is only 1.42 eV in PBEsol+U, whose gaps are usually too narrow, so the electronic permittivity and the figures that grow with it may be too large. In our tests r²SCAN's ε∞ was 7% above measurement in GaAs, but 29% in Cu₂O, whose band edge has d states.", "Of the 12.9 that the ions add to the mean permittivity, 6.34 comes from the vibration at 114 cm⁻¹ (kinetic energy 47% Tm, 40% Ru and 13% O), 2.82 from that at 401 cm⁻¹ (84% O and 10% Ru) and 1.94 from that at 591 cm⁻¹ (90% O and 10% Ru). The polar vibrations' mean frequency, weighted by what each adds and taken over inverse squares, is 157 cm⁻¹.", "The lowest optical vibration's kinetic energy is 99% Tm, and the highest one's 100% O.", "With so narrow a gap the electronic permittivity can be far off.", "The structure's symmetry forbids piezoelectricity.", "The remaining notes are on the crystal's structure and ground state.", "The magnetic order is undecided, since the states that were compared may fill their orbitals differently.", "In its magnetic order, a distortion shifts atoms by up to 0.02 Å, which is averaged out in the structure that is given.", "Without a U, the gap in r²SCAN of a compound with moments on an open d shell can be several times too narrow.", "The ground state leaves out spin–orbit coupling, which is strong on Ru, and can change or remove the moments, and with them the order and any gap."]}, "run_times": {"this_property": ["Our DFT code, PBEsol+U single point, 2 runs (44 atoms, 36 k-points, spin-polarised): 77 to 79 s each on 4 vCPUs (AMD EPYC).", "Our DFT code, PBEsol+U single point (44 atoms, 72 k-points, spin-polarised): 43 s on 16 vCPUs (AMD EPYC).", "Our DFT code, PBEsol+U search for the lowest filling of the orbitals (44 atoms, 4 k-points, spin-polarised, light settings): 2.6 min on 4 vCPUs (AMD EPYC).", "Our DFT code, PBEsol+U relaxation (44 atoms, 36 k-points, spin-polarised, 6 steps): 2.5 min on 16 vCPUs (AMD EPYC).", "Our DFT code, PBEsol+U single point with band energies, 2 runs (44 atoms, 72 k-points, spin-polarised): 51 s (bands at 6 k-points) and 1.8 min (bands at 29 k-points) on 16 vCPUs (AMD EPYC).", "Our DFT code, PBEsol+U DFPT Γ-point phonons, permittivity and Born charges with their ground state (44 atoms, 75 k-points, 144-point k-mesh for the field's response in a reduced basis, spin-polarised): 97 min on 32 vCPUs (Intel Xeon).", "Together these used 53 vCPU-hours."]}}